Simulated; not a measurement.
{"film": "amorphous Ga–Zn oxide (Ga:Zn = 1:2)", "defect": "two H in an oxygen vacancy", "method": "Plane-wave PAW DFT in VASP 6.6.1, with the potentials In_d, Ga_d_GW, Zn, O and H, at 450 eV, in a periodic amorphous cell of about 72 metal atoms, made self-consistent at the one k-point (¼, ¼, ¼). Each run begins with a rough one in PBEsol, which in a charged cell gives a BRMIX warning, as it starts from neutral atoms. Every run is a single point at a structure that r²SCAN relaxed in our DFT code, in a cell that a learned potential had quenched. A defect's structure is a minimum from a search about one site. It needn't be the lowest there, nor its charge the stable one. The cell has one defect for about 100 O, and a uniform background cancels any charge. Its O are matched to the perfect film's by the least movement, which also names any vacant site, and a distance from the defect is from the nearest of that site and its H. r²SCAN and LAK are meta-GGAs, and HSE06 is a screened hybrid. A shift is a core electron's binding energy, as XPS sees it, less its element's mean in the perfect cell. An initial-state shift has no hole, and is that of the depth of r²SCAN's 1s level, for the metals too. A shift with the hole comes from the cost in total energy of taking an electron from one atom's O 1s, In 3d, Ga 2p or Zn 2p shell and out of the cell, while the valence electrons relax, without spin, and the atoms and the other core electrons are held. That cost less the 1s level's depth is set against its mean over eight O, or two atoms of that metal, drawn at random from the perfect cell, and the difference is added to the initial-state shift. A defect's cell is aligned with the perfect one on the levels of the half of the atoms that lie furthest from the defect. The atoms described are any hydroxyl's O, the nearest metal to any H on metal and, where electrons are trapped, the nearby metal or pair of metals whose spheres gain most s electrons in r²SCAN. Beside an H, those must also match the metals that hold the electrons in our DFT code. If that leaves no O or no metal, the most changed one is added, which is that within 4 Å whose 1s level the defect moves most, up or down. In, Ga and Zn count as bonded to O within 2.65, 2.35 and 2.5 Å, and to H within 2.45, 2.2 and 2.25, and H to O within 1.3.", "film's_making": "The film is modelled by 7 cubic, periodic and stoichiometric cells of 156 atoms, with no surface and no hydrogen of their own. A learned potential cooled each from a melt, at 30 K/ps from 1,900 to 700 K, at no pressure. Most compositions were cooled more slowly, but those like this one then tend to crystallise. 1 more of this film's cells was dropped for beginning to crystallise. r²SCAN relaxed the cells to zero pressure, though a cube keeps a shear stress of about 1 GPa, and aged them: it put a vacancy (neutral, and +2) or a proton at each O, or a hydride beside each metal atom, relaxed, undid that and relaxed again, and kept any form that was over 0.04 eV lower with no O–O or metal–metal bond. A wider search can still find lower ones. A sputtered or ALD film isn't made so, and its structure may differ.", "known_errors": "An initial-state shift can have the wrong sign beside a defect: in our first 450 or so defects, r²SCAN's hole added 0.4 to 1.0 eV at a hydroxyl, and took 0.3 to 1.0 eV from a metal with trapped electrons, 0.2 ± 0.1 from a hydride's metal and 0.1 ± 0.2 from an O beside a vacancy. Beside a charged defect that was alone, with no free carriers, the shifts would be roughly 0.2 eV higher for each positive charge and lower for each negative one, which can be 100% of them, and that isn't added. The few drawn atoms leave the zero of the shifts with a hole unsure by about 0.04 eV, or 8% of a shift of 0.5 eV. In five defects' cells, a cutoff of 600 eV or four k-points moved r²SCAN's shifts by at most 0.01 eV, or 2% of their mean size. Between gases, such shifts were within about 5% of those of PySCF with all electrons, though each metal had only two or three gases. No larger cell was tried, and no second code has repeated a film.", "lab_check": "Against hydroxyls' measured O 1s shifts in eight crystalline hydroxides and oxyhydroxides, r²SCAN's were 14% (0.16 eV) off on average, mostly too small, which passes our bar of 25%. LAK's and HSE06's were 12% off. In amorphous InGaZnO₄, ZnGa₂O₄ and ZnAl₂O₄, seven separations of O 1s from a metal's line, less the same in that metal's own oxide, were 92% (0.23 eV) off in r²SCAN, which misses that bar, though the sources themselves scatter by 0.1 to 0.3 eV. The shifts of metal–metal bonds in GaSe and InSe had the right sign and were 33% too small, but are too few for a test. No shift at a vacancy or a hydride was checked.", "series": "XPS shifts: pairs of H in oxygen vacancies in amorphous Ga–Zn oxide (Ga:Zn = 1:2)", "cell": {"name": "cell 7, site 107", "atoms_with_no_defect": "Ga24 Zn48 O84", "side_Å": 12.62, "film's_density_g/cm³": 5.14}, "charge": "0", "hydrogen_is": "two H on metals", "metals_about_the_vacant_site_in_the_perfect_film": "GaZn3", "atoms_within_4_Å_of_the_defect_or_described_below,_by_their_numbers_in_this_cell,_xyz_in_Å": "the vacant site: 0.12 0.22 -0.31; H 155: 0.00 0.00 0.00; H 156: 2.18 0.81 -1.64; Zn 57: 2.13 0.91 -0.11; Ga 7: -1.44 0.51 0.54; Zn 55: 1.02 -1.66 0.28; O 124: 1.76 1.11 1.77; O 90: -2.24 -0.97 1.34; O 102: 0.51 -2.43 -1.28; O 137: 1.59 3.21 -0.28; O 149: -2.59 0.74 -0.94; O 129: 2.85 -1.08 0.40; O 126: -1.26 2.20 1.33; O 93: 4.98 -0.18 -1.89; Zn 35: 3.91 -0.60 -3.63; Zn 36: -1.72 0.74 -2.71; Zn 58: 0.45 3.38 -1.77; O 117: 0.66 -2.25 2.06; Zn 42: 0.66 2.75 1.54; O 125: 4.56 2.87 -0.91; O 81: -0.37 -0.50 -3.43; Zn 65: 5.19 1.11 -0.48; Zn 68: 4.15 -1.69 -0.96; Zn 41: 1.43 -0.57 2.89; O 134: 2.45 0.04 -4.84; Ga 6: -0.63 -2.12 -2.66; O 107: 3.51 -2.26 -2.63; O 132: -0.81 2.50 -2.86; Zn 32: -3.17 -1.66 -0.40; Ga 1: 3.23 4.04 -0.40; Zn 60: -1.34 -2.64 2.33; O 135: -2.34 -2.20 -2.04; Ga 23: 0.67 -0.43 -4.96; O 120: 2.56 2.95 -4.93", "about_this_form": ["The film doesn't go back once this defect is undone, so its changes include a lasting rearrangement."], "atoms": [{"line": "O 1s of atom 132", "is": "the most changed O within 4 Å", "neighbours_(and_how_many_O_each_metal_has)": "Zn at 1.89 Å (4 O), Zn at 1.93 Å (4 O), Zn at 1.98 Å (4 O), Zn at 2.07 Å (4 O)", "from_the_defect_Å": 3.54, "in_the_perfect_film": "Zn at 1.85 Å (4 O), Zn at 1.88 Å (4 O), Zn at 1.89 Å (4 O)", "moved_from_there_Å": 1.06, "initial-state_shift_in_r²SCAN_eV": 0.01, "of_which_the_change_from_the_perfect_film_eV": 0.88, "shift_with_the_hole_eV": {"r²SCAN": 0.0, "LAK": -0.01, "HSE06": -0.03}}, {"line": "Ga 2p of atom 7", "is": "the nearest metal to an H on metal", "neighbours": "O at 1.86, 1.88 and 1.89 Å; H at 1.62 Å; nearest metal Zn at 2.93 Å", "from_the_defect_Å": 1.62, "in_the_perfect_film": "O at 1.85, 1.86, 1.86 and 1.89 Å; nearest metal Zn at 2.82 Å", "moved_from_there_Å": 0.08, "initial-state_shift_in_r²SCAN_eV": 0.79, "of_which_the_change_from_the_perfect_film_eV": 0.45, "shift_with_the_hole_eV": {"r²SCAN": 0.54, "LAK": 0.56, "HSE06": 0.58}}, {"line": "Zn 2p of atom 57", "is": "the nearest metal to an H on metal", "neighbours": "O at 1.93, 2.18 and 2.36 Å; H at 1.53 Å; nearest metal Zn at 2.83 Å", "from_the_defect_Å": 1.53, "in_the_perfect_film": "O at 1.92, 1.94, 2.01 and 2.10 Å; nearest metal Zn at 2.82 Å", "moved_from_there_Å": 0.57, "initial-state_shift_in_r²SCAN_eV": 1.1, "of_which_the_change_from_the_perfect_film_eV": 0.82, "shift_with_the_hole_eV": {"r²SCAN": 0.65, "LAK": 0.67, "HSE06": 0.59}}], "other_atoms_within_4_Å": {"columns": "the atom (and its neighbours), its distance from the defect in Å, its initial-state shift in r²SCAN, and the change in that from the perfect film, in eV", "rows": ["Zn 55 (3 O and 1 H, was 4 O) 1.97 0.67 0.76", "O 124 (Zn4) 2.73 0.06 0.21", "O 90 (GaZn3) 2.78 0.40 -0.03", "O 102 (GaZn2) 2.79 -0.12 0.21", "O 137 (GaZn3, was GaZn2) 2.82 0.35 0.09", "O 149 (Ga2Zn) 2.84 0.64 0.38", "O 129 (GaZn3) 2.86 0.29 -0.30", "O 126 (GaZn3) 2.87 0.87 0.13", "O 93 (Zn4) 2.99 -0.38 -0.07", "Zn 35 (4 O) 2.99 -0.26 -0.19", "Zn 36 (4 O) 3.07 0.34 0.29", "Zn 58 (4 O) 3.10 0.42 0.52", "O 117 (GaZn3) 3.12 0.58 0.18", "Zn 42 (4 O) 3.17 -0.01 0.03", "O 125 (Ga2Zn) 3.23 0.13 0.17", "O 81 (Ga2Zn) 3.24 0.28 0.31", "Zn 65 (4 O) 3.24 0.04 0.02", "Zn 68 (4 O) 3.26 0.15 -0.13", "Zn 41 (4 O) 3.27 0.34 0.25", "O 134 (Ga2Zn) 3.30 -0.02 -0.05", "Ga 6 (4 O) 3.41 -0.04 0.16", "O 107 (GaZn2) 3.49 -0.34 -0.14", "Zn 32 (4 O) 3.60 -0.01 -0.06", "Ga 1 (4 O) 3.62 0.15 0.16", "Zn 60 (4 O, was 5 O) 3.77 0.25 0.06", "O 135 (GaZn2) 3.81 -0.06 0.02", "Ga 23 (4 O) 3.85 0.07 0.08", "O 120 (GaZn2) 3.94 -0.35 0.09"]}, "initial-state_shifts_in_r²SCAN_of_the_cell's_83_O": {"mean_change_from_the_perfect_film_of_the_16_within_4_Å_eV": 0.13, "greatest_eV": {"here": 1.04, "at_the_same_sites_in_the_perfect_film": 1.23}, "number_over_+0.8_eV": {"here": 2, "at_the_same_sites_in_the_perfect_film": 1}}, "mean_seconds_for_one_hole_on_16_vCPUs,_with_the_last_two_starting_from_r²SCAN's_orbitals": {"the start in PBEsol": 176, "r²SCAN": 234, "LAK": 237, "HSE06": 2139}, "run_times": ["r²SCAN ground state, with core levels and field gradients, in VASP, 2 runs (156 to 157 atoms): 470 to 497 s each on 16 vCPUs (AMD EPYC).", "single points with a core hole in r²SCAN, then LAK, then HSE06, in VASP, 3 runs (157 atoms): 2,495 to 3,002 s each on 16 vCPUs (AMD EPYC, Intel Xeon).", "LAK ground state, with core levels and field gradients, in VASP (157 atoms): 671 s on 16 vCPUs (AMD EPYC).", "HSE06 ground state, with core levels and field gradients, in VASP (157 atoms): 3,327 s on 16 vCPUs (AMD EPYC)."]}